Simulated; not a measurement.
{"material": "amorphous Si₀.₈In₀.₂O₁.₉ on Si", "family": "amorphous insulators on silicon, germanium and other cubic channels", "design": {"channel": "Si", "host": "Si", "guest": "In", "share": 0.2, "nitrogen": 0}, "what": "one periodic stack of amorphous Si₀.₈In₀.₂O₁.₉ and Si(001), with two interfaces", "formula": "In8O92Si120", "method": "A stack is periodic, with two abrupt interfaces on Si(001), and has no native oxide, interlayer, hydrogen or fixed charge. The insulator has just enough extra anions to take the electrons of the faces' cut bonds. The insulator was melted and quenched between the faces by the learned potential PET-MAD, with every mass set to 25 u, under restraints that keep the channel whole, its back bonds free of anions, the anions apart and the film unpolarised. Then r²SCAN relaxed it for up to about eight steps at one k-point, with the channel's inner planes held, and lined up the two sides by the potentials at their atoms. The insulator's edges are medians over 6 cells of the glass alone, which PET-MAD quenched and r²SCAN relaxed. They are from PBE0 with 1/ε∞ of exact exchange, in one snapshot of PET-MAD's zero-point and 300 K vibrations. The channel's edges are HSE06's at r²SCAN's lattice, with the valence edge raised as spin–orbit coupling raises r²SCAN's. The code is our DFT code, but for the channel's lattice and spin–orbit shift and the glass's ε∞, which are VASP's.", "check_against_measurements": {"summary": "This method failed its check, against internal photoemission from one group on 12 channels and photoemission from seven groups on silicon. Between channels, a change in the insulator's conduction edge over the channel's valence edge was 0.68 eV off (root mean square), where 0.5 was allowed and predicting no change gives 0.70. A change of insulator was 0.69 eV off for electrons, against 0.64, and 0.87 for holes, against 0.92. Without silica, both were about twice as far off as predicting no change. Against internal photoemission, the conduction edges of insulators other than silica lay 0.5 eV too low on silicon, on average, and 0.5 eV too high on germanium. Barriers for holes were 0.7 eV too high on average, and Al₂O₃'s and HfO₂'s on silicon 0.9 to 2.3 eV too high. Nine of the alloy channels weren't compared, SiGe among them. The channel's gap, which the barrier for electrons subtracts, is unchecked, as are the density, the permittivity and the bonds.", "properties": {}}, "caveats": ["The potential feels no long-range field, and it sets where the ions near the interface end up, and so the interface's dipole. Melting eight pairs again in r²SCAN moved their mean barriers by up to 0.7 eV, and the standard errors leave that out.", "A stack has a gap if r²SCAN gives it over 0.3 eV at its one k-point. The others are averaged in, and the mean is unsound if they are the majority.", "By our own rule, a cell is partly crystallised if its cations' strongest Bragg peak is over half a perfect crystal's. Glassy ones have 0.15 to 0.4 of it, and some lie between.", "The hybrid's gaps of these glasses can miss those of real films by about 2 eV either way. Silica's is 9.9 eV against a measured 8.9 (Afanas'ev and Stesmans, 2000)."], "against_photoemission": "This very pair wasn't compared. In the check's SiO₂ on Si, the insulator's conduction edge over the channel's valence edge is 0.11 eV below the median of 3 series of measurements (whose values span 0.2 eV), and the barrier for holes is 1.13 eV above the median of 5 series of measurements (whose values span 0.5 eV). This design may miss by another amount.", "this_stack": {"electron_barrier_ev": null, "hole_barrier_ev": null, "r2scan_gap_at_one_k_point_ev": 0.126}, "mean_of_all_stacks": {"electron_barrier_ev": null, "hole_barrier_ev": null, "percent_with_a_gap": 20.0}, "partly_crystallised": false, "strongest_bragg_peak_of_the_cations": 0.185, "mean_atom_of_the_channel_faces": {"bonds_to_insulator_anions": 2.25, "bonds_to_insulator_cations": 0.0, "bonds_along_the_face": 0.0, "share_with_under_four_bonds": 0.0}, "largest_force_left_ev_angstrom": 0.106, "quench_ps": 13.8, "structure_from_learned_potential": {"lattice_angstrom": [[10.88, 0.0, 0.0], [0.0, 10.88, 0.0], [0.0, 0.0, 31.215]], "sites_fractional": [["Si", 0.0057, 0.0103, 0.4318], ["Si", 0.2183, 0.2157, 0.4373], ["Si", 0.9747, 0.4789, 0.436], ["Si", 0.312, 0.7484, 0.4502], ["Si", 0.4688, 0.9833, 0.4339], ["Si", 0.7609, 0.2776, 0.4351], ["Si", 0.5314, 0.5249, 0.4284], ["Si", 0.7358, 0.7361, 0.4366], ["Si", 0.1235, 0.3729, 0.395], ["Si", 0.3705, 0.1291, 0.3917], ["Si", 0.1159, 0.8828, 0.3864], ["Si", 0.3778, 0.6327, 0.3899], ["Si", 0.6295, 0.3771, 0.3878], ["Si", 0.8677, 0.1289, 0.3921], ["Si", 0.6216, 0.8763, 0.3937], ["Si", 0.8761, 0.6272, 0.3928], ["Si", 0.9995, 0.2506, 0.3491], ["Si", 0.2523, 0.0011, 0.3474], ["Si", 0.9996, 0.7462, 0.348], ["Si", 0.2491, 0.4996, 0.3506], ["Si", 0.4987, 0.2505, 0.3485], ["Si", 0.7465, 0.0002, 0.3495], ["Si", 0.503, 0.7538, 0.3473], ["Si", 0.7543, 0.5048, 0.3471], ["Si", 0.125, 0.125, 0.305], ["Si", 0.375, 0.375, 0.305], ["Si", 0.125, 0.625, 0.305], ["Si", 0.375, 0.875, 0.305], ["Si", 0.625, 0.125, 0.305], ["Si", 0.875, 0.375, 0.305], ["Si", 0.625, 0.625, 0.305], ["Si", 0.875, 0.875, 0.305], ["Si", 0.0, 0.0, 0.2614], ["Si", 0.25, 0.25, 0.2614], ["Si", 0.0, 0.5, 0.2614], ["Si", 0.25, 0.75, 0.2614], ["Si", 0.5, 0.0, 0.2614], ["Si", 0.75, 0.25, 0.2614], ["Si", 0.5, 0.5, 0.2614], ["Si", 0.75, 0.75, 0.2614], ["Si", 0.125, 0.375, 0.2178], ["Si", 0.375, 0.125, 0.2178], ["Si", 0.125, 0.875, 0.2178], ["Si", 0.375, 0.625, 0.2178], ["Si", 0.625, 0.375, 0.2178], ["Si", 0.875, 0.125, 0.2178], ["Si", 0.625, 0.875, 0.2178], ["Si", 0.875, 0.625, 0.2178], ["Si", 0.0, 0.25, 0.1743], ["Si", 0.25, 0.0, 0.1743], ["Si", 0.0, 0.75, 0.1743], ["Si", 0.25, 0.5, 0.1743], ["Si", 0.5, 0.25, 0.1743], ["Si", 0.75, 0.0, 0.1743], ["Si", 0.5, 0.75, 0.1743], ["Si", 0.75, 0.5, 0.1743], ["Si", 0.125, 0.125, 0.1307], ["Si", 0.375, 0.375, 0.1307], ["Si", 0.125, 0.625, 0.1307], ["Si", 0.375, 0.875, 0.1307], ["Si", 0.625, 0.125, 0.1307], ["Si", 0.875, 0.375, 0.1307], ["Si", 0.625, 0.625, 0.1307], ["Si", 0.875, 0.875, 0.1307], ["Si", 0.0079, 0.994, 0.0865], ["Si", 0.2486, 0.2551, 0.0882], ["Si", 0.0014, 0.4958, 0.0857], ["Si", 0.2555, 0.7457, 0.0851], ["Si", 0.4988, 0.9974, 0.0871], ["Si", 0.7552, 0.2461, 0.0859], ["Si", 0.501, 0.4952, 0.0864], ["Si", 0.7551, 0.7479, 0.0862], ["Si", 0.1433, 0.3876, 0.0431], ["Si", 0.3798, 0.1357, 0.0466], ["Si", 0.1413, 0.8791, 0.0405], ["Si", 0.3699, 0.6069, 0.0405], ["Si", 0.6247, 0.3674, 0.045], ["Si", 0.8962, 0.129, 0.0426], ["Si", 0.6202, 0.8651, 0.0438], ["Si", 0.8782, 0.622, 0.0408], ["Si", 0.0388, 0.2448, 0.0021], ["Si", 0.2428, 0.0405, 1.0], ["Si", 0.0432, 0.7224, 0.0024], ["Si", 0.2645, 0.5396, 0.9756], ["Si", 0.5225, 0.2311, 0.9999], ["Si", 0.6992, 0.9973, 0.9924], ["Si", 0.5191, 0.7141, 0.0019], ["Si", 0.7462, 0.5602, 0.9819], ["O", 0.8604, 0.776, 0.6138], ["Si", 0.4129, 0.5701, 0.5068], ["Si", 0.0569, 0.3893, 0.5781], ["O", 0.4725, 0.4725, 0.4728], ["Si", 0.1345, 0.5961, 0.5115], ["Si", 0.5914, 0.7291, 0.8456], ["O", 0.1272, 0.3783, 0.6232], ["O", 0.9858, 0.967, 0.6706], ["O", 0.9132, 0.6211, 0.8001], ["In", 0.706, 0.1572, 0.8223], ["Si", 0.3952, 0.3536, 0.9204], ["O", 0.2865, 0.6707, 0.5984], ["O", 0.6038, 0.5917, 0.9912], ["O", 0.0232, 0.0878, 0.6], ["O", 0.3506, 0.271, 0.8791], ["O", 0.3463, 0.145, 0.801], ["O", 0.512, 0.9963, 0.6742], ["O", 0.6391, 0.6218, 0.4424], ["O", 0.1419, 0.6132, 0.9915], ["Si", 0.924, 0.6582, 0.9281], ["Si", 0.3713, 0.6494, 0.6418], ["O", 0.5745, 0.7886, 0.7123], ["Si", 0.2212, 0.1936, 0.534], ["Si", 0.9253, 0.0642, 0.6379], ["O", 0.318, 0.0178, 0.9561], ["O", 0.7024, 0.5224, 0.5882], ["O", 0.8676, 0.377, 0.4485], ["O", 0.879, 0.3733, 0.8848], ["O", 0.268, 0.2337, 0.4858], ["O", 0.7306, 0.8689, 0.5516], ["Si", 0.9299, 0.6932, 0.6479], ["O", 0.9866, 0.9249, 0.7534], ["O", 0.9803, 0.097, 0.8172], ["O", 0.4635, 0.6967, 0.8726], ["Si", 0.2826, 0.1794, 0.8463], ["O", 0.8816, 0.5528, 0.6464], ["Si", 0.9149, 0.8944, 0.7089], ["O", 0.9703, 0.2838, 0.9571], ["O", 0.837, 0.3249, 0.7249], ["O", 0.782, 0.6577, 0.9438], ["Si", 0.0718, 0.9845, 0.5665], ["O", 0.6172, 0.1197, 0.9896], ["O", 0.4161, 0.7079, 0.4856], ["O", 0.343, 0.2016, 0.5636], ["In", 0.8271, 0.4832, 0.8338], ["O", 0.9679, 0.8559, 0.8315], ["O", 0.2804, 0.4054, 0.9506], ["Si", 0.4562, 0.1955, 0.7692], ["O", 0.6683, 0.8262, 0.8751], ["O", 0.525, 0.0424, 0.4778], ["O", 0.6294, 0.838, 0.6261], ["O", 0.5562, 0.7965, 0.8023], ["O", 0.84, 0.0407, 0.0026], ["O", 0.1802, 0.7026, 0.4645], ["O", 0.1682, 0.0533, 0.5343], ["Si", 0.4809, 0.2275, 0.5807], ["Si", 0.8339, 0.9097, 0.5104], ["O", 0.9362, 0.9363, 0.4674], ["O", 0.2727, 0.5299, 0.5125], ["Si", 0.5202, 0.1424, 0.6786], ["O", 0.572, 0.0997, 0.7779], ["O", 0.1079, 0.1157, 0.4426], ["O", 0.2954, 0.5895, 0.68], ["In", 0.6426, 0.9057, 0.7586], ["O", 0.7356, 0.3645, 0.6474], ["Si", 0.7562, 0.8761, 0.602], ["O", 0.0433, 0.4622, 0.7226], ["O", 0.4922, 0.9874, 0.8978], ["O", 0.4764, 0.3363, 0.7811], ["In", 0.4687, 0.865, 0.5628], ["O", 0.4874, 0.5623, 0.6288], ["O", 0.9781, 0.5232, 0.9409], ["O", 0.7009, 0.9345, 0.9458], ["O", 0.7705, 0.4234, 0.9618], ["Si", 0.0438, 0.2233, 0.8016], ["O", 0.78, 0.7878, 0.4821], ["Si", 0.7785, 0.2633, 0.6821], ["O", 0.9527, 0.9242, 0.544], ["Si", 0.3456, 0.9784, 0.9073], ["In", 0.2919, 0.5797, 0.8242], ["O", 0.7988, 0.0117, 0.617], ["Si", 0.1546, 0.736, 0.59], ["Si", 0.9946, 0.7064, 0.8315], ["O", 0.503, 0.59, 0.547], ["O", 0.672, 0.2397, 0.4751], ["Si", 0.6398, 0.9564, 0.8986], ["O", 0.6529, 0.5921, 0.8379], ["O", 0.5777, 0.1511, 0.5499], ["O", 0.1218, 0.7239, 0.5398], ["O", 0.9952, 0.7668, 0.9541], ["O", 0.9064, 0.3817, 0.5858], ["O", 0.4839, 0.4508, 0.8981], ["O", 0.1392, 0.6839, 0.8301], ["Si", 0.5543, 0.5086, 0.5868], ["O", 0.072, 0.6749, 0.6299], ["O", 0.0325, 0.5366, 0.4782], ["Si", 0.9298, 0.9637, 0.7992], ["O", 0.1489, 0.884, 0.5948], ["O", 0.8929, 0.1907, 0.6615], ["O", 0.9313, 0.6706, 0.8779], ["O", 0.0627, 0.2255, 0.7492], ["O", 0.7591, 0.0401, 0.5012], ["O", 0.3058, 0.62, 0.9333], ["Si", 0.9743, 0.3499, 0.7433], ["Si", 0.8097, 0.4549, 0.6156], ["O", 0.4285, 0.1839, 0.7172], ["O", 0.4885, 0.1943, 0.631], ["O", 0.1081, 0.2807, 0.5469], ["O", 0.9553, 0.3497, 0.7973], ["O", 0.2993, 0.8387, 0.9032], ["O", 0.469, 0.2655, 0.9534], ["O", 0.515, 0.3702, 0.5753], ["O", 0.9331, 0.7479, 0.6955], ["O", 0.7129, 0.0731, 0.8802], ["O", 0.0794, 0.516, 0.554], ["O", 0.4801, 0.7727, 0.9554], ["O", 0.2628, 0.0535, 0.873], ["In", 0.9531, 0.0204, 0.9205], ["O", 0.1554, 0.2487, 0.8335], ["Si", 0.6347, 0.1175, 0.5031], ["Si", 0.3909, 0.7284, 0.9165], ["Si", 0.8979, 0.3969, 0.9342], ["O", 0.6975, 0.343, 0.8232], ["O", 0.7839, 0.9914, 0.7975], ["O", 0.1301, 0.1327, 0.9854], ["Si", 0.5401, 0.8513, 0.6688], ["In", 0.5295, 0.4365, 0.8339], ["O", 0.7754, 0.935, 0.7109], ["In", 0.1379, 0.5017, 0.6697], ["O", 0.6583, 0.1838, 0.6921], ["O", 0.4152, 0.7895, 0.6497], ["O", 0.3485, 0.8943, 0.4435]]}, "structure_after_r2scan": {"lattice_angstrom": [[10.88, 0.0, 0.0], [0.0, 10.88, 0.0], [0.0, 0.0, 31.215]], "sites_fractional": [["Si", 0.0066, 0.0107, 0.4337], ["Si", 0.217, 0.2155, 0.4385], ["Si", 0.9718, 0.4779, 0.4374], ["Si", 0.3126, 0.7426, 0.452], ["Si", 0.4681, 0.9811, 0.4353], ["Si", 0.7603, 0.2781, 0.4358], ["Si", 0.5316, 0.524, 0.4301], ["Si", 0.7321, 0.735, 0.438], ["Si", 0.1221, 0.3732, 0.3968], ["Si", 0.3692, 0.1278, 0.3934], ["Si", 0.1156, 0.8813, 0.3878], ["Si", 0.3772, 0.6314, 0.3904], ["Si", 0.6283, 0.377, 0.3879], ["Si", 0.8677, 0.1282, 0.3919], ["Si", 0.6205, 0.8753, 0.395], ["Si", 0.8739, 0.6269, 0.3945], ["Si", 0.0004, 0.251, 0.3496], ["Si", 0.2519, 0.0002, 0.3483], ["Si", 0.9982, 0.7451, 0.3488], ["Si", 0.2477, 0.4982, 0.351], ["Si", 0.4973, 0.2487, 0.3488], ["Si", 0.7458, 0.9987, 0.3497], ["Si", 0.5026, 0.7534, 0.3479], ["Si", 0.7542, 0.5051, 0.3474], ["Si", 0.125, 0.125, 0.305], ["Si", 0.375, 0.375, 0.305], ["Si", 0.125, 0.625, 0.305], ["Si", 0.375, 0.875, 0.305], ["Si", 0.625, 0.125, 0.305], ["Si", 0.875, 0.375, 0.305], ["Si", 0.625, 0.625, 0.305], ["Si", 0.875, 0.875, 0.305], ["Si", 0.0, 0.0, 0.2614], ["Si", 0.25, 0.25, 0.2614], ["Si", 0.0, 0.5, 0.2614], ["Si", 0.25, 0.75, 0.2614], ["Si", 0.5, 0.0, 0.2614], ["Si", 0.75, 0.25, 0.2614], ["Si", 0.5, 0.5, 0.2614], ["Si", 0.75, 0.75, 0.2614], ["Si", 0.125, 0.375, 0.2178], ["Si", 0.375, 0.125, 0.2178], ["Si", 0.125, 0.875, 0.2178], ["Si", 0.375, 0.625, 0.2178], ["Si", 0.625, 0.375, 0.2178], ["Si", 0.875, 0.125, 0.2178], ["Si", 0.625, 0.875, 0.2178], ["Si", 0.875, 0.625, 0.2178], ["Si", 0.0, 0.25, 0.1743], ["Si", 0.25, 0.0, 0.1743], ["Si", 0.0, 0.75, 0.1743], ["Si", 0.25, 0.5, 0.1743], ["Si", 0.5, 0.25, 0.1743], ["Si", 0.75, 0.0, 0.1743], ["Si", 0.5, 0.75, 0.1743], ["Si", 0.75, 0.5, 0.1743], ["Si", 0.125, 0.125, 0.1307], ["Si", 0.375, 0.375, 0.1307], ["Si", 0.125, 0.625, 0.1307], ["Si", 0.375, 0.875, 0.1307], ["Si", 0.625, 0.125, 0.1307], ["Si", 0.875, 0.375, 0.1307], ["Si", 0.625, 0.625, 0.1307], ["Si", 0.875, 0.875, 0.1307], ["Si", 0.0081, 0.9944, 0.0873], ["Si", 0.2508, 0.2539, 0.0884], ["Si", 0.0, 0.4968, 0.0862], ["Si", 0.2574, 0.7453, 0.0858], ["Si", 0.4988, 0.998, 0.0877], ["Si", 0.7554, 0.2463, 0.0858], ["Si", 0.5036, 0.4942, 0.0866], ["Si", 0.7544, 0.7485, 0.0864], ["Si", 0.1403, 0.3863, 0.0446], ["Si", 0.3808, 0.1345, 0.0468], ["Si", 0.1429, 0.8805, 0.0422], ["Si", 0.3764, 0.6101, 0.0416], ["Si", 0.6281, 0.3707, 0.0447], ["Si", 0.8958, 0.1281, 0.0439], ["Si", 0.6201, 0.8682, 0.0447], ["Si", 0.8792, 0.6251, 0.0417], ["Si", 0.0392, 0.241, 0.0033], ["Si", 0.2447, 0.0379, 0.0014], ["Si", 0.046, 0.7234, 0.0058], ["Si", 0.2678, 0.5436, 0.979], ["Si", 0.5222, 0.2321, 0.001], ["Si", 0.6998, 0.9991, 0.9936], ["Si", 0.5237, 0.7179, 0.0022], ["Si", 0.7586, 0.5677, 0.9812], ["O", 0.8404, 0.7733, 0.617], ["Si", 0.4055, 0.5569, 0.5079], ["Si", 0.0504, 0.39, 0.5784], ["O", 0.4673, 0.4647, 0.4727], ["Si", 0.1303, 0.5958, 0.5125], ["Si", 0.5877, 0.7293, 0.8457], ["O", 0.1181, 0.3764, 0.624], ["O", 0.9821, 0.9662, 0.6706], ["O", 0.9038, 0.6216, 0.8046], ["In", 0.6997, 0.1534, 0.8216], ["Si", 0.392, 0.3571, 0.9221], ["O", 0.2819, 0.6759, 0.6007], ["O", 0.6169, 0.6045, 0.99], ["O", 0.0181, 0.091, 0.6006], ["O", 0.3371, 0.2784, 0.8815], ["O", 0.3377, 0.1559, 0.8026], ["O", 0.5166, 0.9842, 0.6903], ["O", 0.6359, 0.6208, 0.447], ["O", 0.1443, 0.6109, 0.9979], ["Si", 0.9467, 0.6553, 0.9281], ["Si", 0.3631, 0.6541, 0.6444], ["O", 0.5884, 0.7673, 0.7106], ["Si", 0.2174, 0.1956, 0.5347], ["Si", 0.9209, 0.0647, 0.6383], ["O", 0.3221, 0.0161, 0.9576], ["O", 0.6942, 0.5205, 0.5912], ["O", 0.8662, 0.3749, 0.4511], ["O", 0.8834, 0.3752, 0.8865], ["O", 0.2682, 0.2346, 0.4872], ["O", 0.7223, 0.8698, 0.5526], ["Si", 0.9226, 0.6944, 0.6483], ["O", 0.9795, 0.9246, 0.754], ["O", 0.9599, 0.0975, 0.8179], ["O", 0.4632, 0.6955, 0.8742], ["Si", 0.2751, 0.1833, 0.8484], ["O", 0.8812, 0.5515, 0.647], ["Si", 0.9103, 0.8941, 0.7087], ["O", 0.9717, 0.2797, 0.9581], ["O", 0.8297, 0.317, 0.7279], ["O", 0.8007, 0.6547, 0.9402], ["Si", 0.0669, 0.9869, 0.5672], ["O", 0.621, 0.124, 0.9905], ["O", 0.4126, 0.6974, 0.4889], ["O", 0.3362, 0.2039, 0.5662], ["In", 0.8228, 0.4777, 0.8349], ["O", 0.9551, 0.8562, 0.8325], ["O", 0.2826, 0.4098, 0.9545], ["Si", 0.4491, 0.1993, 0.7701], ["O", 0.6663, 0.8246, 0.8757], ["O", 0.5249, 0.0393, 0.4797], ["O", 0.6135, 0.8528, 0.6262], ["O", 0.5486, 0.7972, 0.8027], ["O", 0.8408, 0.0396, 0.0042], ["O", 0.1808, 0.6958, 0.4667], ["O", 0.1631, 0.0556, 0.5352], ["Si", 0.4744, 0.2172, 0.5845], ["Si", 0.831, 0.9127, 0.5115], ["O", 0.9368, 0.9432, 0.4709], ["O", 0.2647, 0.5207, 0.5142], ["Si", 0.5149, 0.1312, 0.6819], ["O", 0.5605, 0.0999, 0.78], ["O", 0.1065, 0.1162, 0.446], ["O", 0.2849, 0.5891, 0.6814], ["In", 0.632, 0.9021, 0.7557], ["O", 0.7349, 0.3663, 0.6503], ["Si", 0.7451, 0.8797, 0.6032], ["O", 0.0383, 0.4559, 0.7231], ["O", 0.4942, 0.9911, 0.8985], ["O", 0.4746, 0.3395, 0.7823], ["In", 0.4793, 0.8565, 0.5529], ["O", 0.4836, 0.5725, 0.6317], ["O", 0.9928, 0.5187, 0.9432], ["O", 0.6985, 0.9345, 0.9471], ["O", 0.7797, 0.4272, 0.9639], ["Si", 0.0336, 0.2198, 0.8031], ["O", 0.7772, 0.792, 0.4829], ["Si", 0.7731, 0.2609, 0.6836], ["O", 0.9458, 0.9221, 0.5472], ["Si", 0.3476, 0.9794, 0.9083], ["In", 0.2994, 0.6082, 0.8069], ["O", 0.7932, 0.013, 0.6183], ["Si", 0.1509, 0.7404, 0.5905], ["Si", 0.9989, 0.7099, 0.8294], ["O", 0.4921, 0.5659, 0.5492], ["O", 0.6694, 0.2404, 0.4756], ["Si", 0.6403, 0.9546, 0.8993], ["O", 0.6503, 0.5926, 0.8389], ["O", 0.5723, 0.1562, 0.5505], ["O", 0.1205, 0.7249, 0.5405], ["O", 0.0072, 0.7644, 0.9568], ["O", 0.8997, 0.3801, 0.5863], ["O", 0.4799, 0.4529, 0.8988], ["O", 0.1389, 0.7012, 0.8146], ["Si", 0.5461, 0.5021, 0.5919], ["O", 0.0644, 0.6819, 0.63], ["O", 0.0246, 0.5369, 0.4805], ["Si", 0.9167, 0.9607, 0.7988], ["O", 0.144, 0.8878, 0.5959], ["O", 0.8884, 0.1883, 0.6638], ["O", 0.9822, 0.6705, 0.8797], ["O", 0.0567, 0.2198, 0.7513], ["O", 0.757, 0.0443, 0.5048], ["O", 0.3008, 0.6266, 0.9367], ["Si", 0.9691, 0.3443, 0.7438], ["Si", 0.8055, 0.4539, 0.6167], ["O", 0.4217, 0.1862, 0.7183], ["O", 0.4808, 0.1536, 0.6318], ["O", 0.1041, 0.2834, 0.547], ["O", 0.9499, 0.3486, 0.7983], ["O", 0.3003, 0.8405, 0.9032], ["O", 0.4689, 0.2683, 0.9543], ["O", 0.51, 0.3591, 0.5911], ["O", 0.9286, 0.7473, 0.6964], ["O", 0.7193, 0.0691, 0.8806], ["O", 0.0725, 0.5199, 0.5563], ["O", 0.4783, 0.7749, 0.9563], ["O", 0.2647, 0.0568, 0.8751], ["In", 0.9356, 0.0409, 0.9105], ["O", 0.1407, 0.2394, 0.8372], ["Si", 0.6316, 0.1201, 0.5041], ["Si", 0.3891, 0.7289, 0.9173], ["Si", 0.9055, 0.3976, 0.9358], ["O", 0.6911, 0.3381, 0.8287], ["O", 0.7702, 0.9844, 0.7973], ["O", 0.1342, 0.1325, 0.9877], ["Si", 0.5368, 0.8437, 0.6716], ["In", 0.525, 0.4407, 0.8346], ["O", 0.772, 0.9375, 0.7113], ["In", 0.1268, 0.5036, 0.6689], ["O", 0.6507, 0.1841, 0.6929], ["O", 0.4043, 0.7924, 0.6564], ["O", 0.3528, 0.8887, 0.4482]]}, "definitions": "The barrier for holes is the channel's valence edge less the insulator's, and that for electrons is the insulator's conduction edge less the channel's. By our own rule, the glass's valence edge passes over one filled level for every 20 anions, which in oxides usually puts it 0.2 to 0.7 eV under the highest, and with nitrogen can put it further. Its conduction edge passes over up to as many empty levels that are spread over fewer than ten atoms.", "notes_on_the_results": {"why_null": "Most of this design's stacks have no gap, so charge can cross their interfaces and pin the line-up. The mean barriers are left null, as are those of each stack with no gap."}, "run_times": ["r²SCAN and HSE06 on the channel's crystal in our DFT code (8 atoms): 26 s on 16 vCPUs (Intel Xeon).", "melt, quench and vibrations of the glass with PET-MAD, 6 runs (116 atoms): 4,463 to 4,695 s each on 4 vCPUs (AMD EPYC).", "r²SCAN relaxation of the glass in our DFT code, 6 runs (116 atoms): 132 to 743 s each on 16 vCPUs (AMD EPYC, Intel Xeon).", "levels of the glass in our DFT code, once with HSE06 and twice with dielectric-dependent PBE0, 6 runs (116 atoms): 223 to 407 s each on 16 vCPUs (AMD EPYC).", "melt and quench of the insulator on the channel with PET-MAD, 10 runs (220 atoms): 550 to 1,349 s each on 16 vCPUs (AMD EPYC, Intel Xeon).", "r²SCAN relaxation of the stack in our DFT code, 10 runs (220 atoms): 84 to 249 s each on 16 vCPUs (AMD EPYC, Intel Xeon)."]}